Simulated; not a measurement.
{"formula": "HfCoIrZn", "space_group": "F-43m", "property": "relaxed structure and formation energy", "method": {"name": "r²SCAN", "program": "dft", "known_error": "On magnetic metals in our tests, it missed measured formation enthalpies by 0.08 eV per atom and volumes by 2% on average. Its competing phases and elements may have used any of our builds. Put on one zero, their energies agreed within 0.13 meV per atom in nine of ten, but about one magnetic run in fifty ended in another state."}, "notes": ["A learned potential took the relaxation's first steps, and DFT finished it. No distortion of lower symmetry was looked for, except any that an order of spins or orbitals brings, so the crystal may be unstable against one.", "The values with spin–orbit coupling rest on a further run, with no atom moved and the spins started along c. All the others leave it out.", "The hull is built from a list of measured and predicted phases of these elements, in the same method. Most of those were relaxed by a learned potential and then loosely by DFT, which in a few left the potential's cell as it was.", "In our tests the cohesive energies of 22 transition metals missed by 0.4 eV per atom on average, and a compound carries its elements' errors in proportion.", "The states at the Fermi level are averaged over about 0.1 eV.", "Our list of phases has no other structure of this formula, so none was compared.", "r²SCAN puts the magnetic metals Cr, Fe and Co too low in energy beside many of their compounds, so one that has been made can seem unstable, most of all where that element is among its competing phases. In our tests, the formation energies of CoSb, Co₂P, Zr₂Co, HfCo₂, FeGe, FeSi and Cr₃Si lay about 0.1 to 0.2 eV per atom above measured ones, but those of Pt's alloys with Cr or Fe (CrPt₃, FePt, FePt₃ and Fe₃Pt) lay about as far below.", "r²SCAN can give a metal moments that are too large, or that the real one lacks, and can choose the wrong order."], "caution": "Some of these results are doubtful; see the notes after them.", "structure": {"cell": {"a": 6.171}, "sites": [["Hf", "4a", 0, 0, 0], ["Co", "4c", 0.25, 0.25, 0.25], ["Ir", "4d", 0.75, 0.75, 0.75], ["Zn", "4b", 0.5, 0.5, 0.5]], "relaxed_in": "r²SCAN", "before_relaxation": {"source": "a calculated one from the Open Quantum Materials Database", "space_group": "F-43m", "cell": {"a": 6.177}, "sites": [["Hf", "4a", 0, 0, 0], ["Co", "4c", 0.25, 0.25, 0.25], ["Ir", "4d", 0.75, 0.75, 0.75], ["Zn", "4b", 0.5, 0.5, 0.5]]}}, "values": {"formation_energy_eV_per_atom": -0.533, "energy_above_hull_meV_per_atom": 85, "cohesive_energy_eV_per_atom": 5.45, "band_gap_eV": 0.0, "states_at_fermi_level_per_eV_per_atom": 0.32, "unenhanced_sommerfeld_coefficient_mJ_per_K2_per_mol_of_atoms": 0.75, "density_g_per_cm3": 13.99, "volume_Å3_per_atom": 14.69, "magnetic_order": "antiferromagnetic", "kind_of_order_is_decided_in_this_method": true, "net_moment_μB_per_formula_unit": 0.0, "formation_energy_with_spin_orbit_eV_per_atom": -0.533, "band_gap_with_spin_orbit_eV": 0.0, "states_at_fermi_level_with_spin_orbit_per_eV_per_atom": 0.31, "dimensions_of_bonding": 3, "is_polar": false, "nearest_neighbours_Å": {"Co–Zn": 2.67, "Hf–Co": 2.67, "Hf–Ir": 2.67}, "neighbours": {"Hf": "4 Co at 2.67 Å, 4 Ir at 2.67 Å and 6 Zn at 3.09 Å", "Co": "4 Hf at 2.67 Å, 4 Zn at 2.67 Å and 6 Ir at 3.09 Å", "Ir": "4 Hf at 2.67 Å, 4 Zn at 2.67 Å and 6 Co at 3.09 Å", "Zn": "4 Co at 2.67 Å, 4 Ir at 2.67 Å and 6 Hf at 3.09 Å"}, "lowest_mixture_of_other_formulas": [{"formula": "HfIrZn", "space_group": "Cmcm", "share_of_atoms": 0.75, "formation_energy_eV_per_atom": -0.824, "structure_is_from": "OQMD"}, {"formula": "Co", "share_of_atoms": 0.25}], "energy_above_that_mixture_meV_per_atom": 85}, "notes_on_the_results": {"notes": ["The formation energy is relative to hcp Hf, ferromagnetic fcc Co (lower in r²SCAN than its usual form), fcc Ir and hcp Zn.", "In its magnetic order, a distortion strains the crystal by up to 1.0%, which is averaged out in the structure that is given."]}, "run_times": {"relaxation_and_ground_state": ["The learned potential PET-OMat, first guess at the structure, which DFT may not use (4 atoms): 11 s on 4 vCPUs (AMD EPYC).", "r²SCAN single point, 6 runs: from 5 s (4 atoms, 9×9×9 k-mesh, light settings) to 26 s (8 atoms, 512 k-points, spin-polarised, light settings) on 4 vCPUs (AMD EPYC), summing to 80 s.", "r²SCAN single point, 4 runs (spin-polarised): from 13 s (16 atoms, 256 k-points, light settings) to 76 s (16 atoms, 1,024 k-points) on 16 vCPUs (AMD EPYC), summing to 2.3 min.", "r²SCAN relaxation (4 atoms, 9×9×9 k-mesh, spin-polarised, 5 steps): 12 s on 4 vCPUs (AMD EPYC).", "r²SCAN relaxation, 3 runs (spin-polarised): from 11 s (4 atoms, 15×15×15 k-mesh, 4 steps) to 48 s (8 atoms, 2,048 k-points, 5 steps) on 16 vCPUs (AMD EPYC), summing to 99 s.", "r²SCAN single point with band energies (16 atoms, 1,024 k-points, bands at 100 k-points, spin-polarised): 96 s on 16 vCPUs (AMD EPYC).", "r²SCAN single point with density of states (16 atoms, 75 k-points, 600-point k-mesh for the density of states, spin-polarised): 22 s on 16 vCPUs (AMD EPYC).", "r²SCAN+SOC single point with density of states (16 atoms, 75 k-points, 600-point k-mesh for the density of states): 57 s on 16 vCPUs (AMD EPYC).", "Together these used 1.9 vCPU-hours."]}}